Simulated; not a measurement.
{"material": "Fm-3m TiC(100) on Pm-3m LuMg(100)", "family": "joints between two conductors", "design": {"substrate": "LuMg", "film": "TiC", "fit": 1}, "method": "One abrupt interface between two stoichiometric slabs in vacuum, at 0 K, with the film strained to the substrate. Each crystal was relaxed beforehand in r²SCAN+rVV10 in VASP. The learned potential PET-MAD ranked its faces and endings, and with D3 chose the arrangement, and but for a ferromagnet set the film's thinning and inner displacements and each slab's far face, which DFT holds as they are. r²SCAN+rVV10 in our DFT code (PAW, 480 eV, dipole correction) relaxed up to 6 Å on each side of the interface, and the same atoms of each slab alone, for up to three pairs of endings. The values are those of the pair with the highest work of separation less what its two cuts cost in the potential.", "check_against_measurements": {"summary": "The works were compared with published values for 30 pairs. The 6 pairs of solid elements, whose values rest on estimated surface energies, were 0.27 J/m² off (root mean square), but the 24 of a metal on a carbide, nitride or boride, mostly measured as liquid drops and then raised by 28% (the median by which the solid metals' calculated surface energies exceed their liquids' measured surface tensions), were 1.3 J/m² too high on average, and their differences hardly beat predicting none (1.15 against 1.26 J/m²). The work functions of 41 faces, nearly all of elements, were 0.31 eV off, and 0.11 eV too low on average. Works between other compounds, and the distance, are unchecked. About a fifth of the library was added after this comparison: most of its magnets, ordered alloys and semimetals, every crystal of over 24 atoms, and those with Pr, Nd or a noble gas.", "properties": {"work of separation": {"bar": "missed, with an error in a change of 1.18 J/m², against a bar of 0.45 and 1.44 for predicting no change", "least_change_taken_as_resolved": "1.45 J/m²"}, "contact potential": {"bar": "missed, with an error in a change of 0.41 eV, against a bar of 0.30 and 0.82 for predicting no change", "least_change_taken_as_resolved": "0.45 eV"}}}, "warnings": ["The 4f electrons of Lu are held in the core, as for a trivalent atom.", "Nothing tests whether the two crystals would react, or whether this interface could be grown. Other faces, endings or oxygen contents can give very different values."], "caution": "Some of these results are doubtful; see the notes after them.", "substrate": {"formula": "LuMg", "space_group": "Pm-3m", "lattice_lengths_A": [3.71, 3.71, 3.71], "face": "(100)", "cells_in_the_ending": 1, "outer_planes_before_relaxing": "Lu, Mg at 1.9 Å", "bare_work_function_eV": 3.23}, "film": {"formula": "TiC", "space_group": "Fm-3m", "lattice_lengths_A": [4.326, 4.326, 4.326], "face": "(100)", "cells_in_the_ending": 1, "outer_planes_before_relaxing": "TiC, TiC at 2.2 Å", "bare_work_function_eV": 4.67}, "fit": "13 cells of TiC(100) on 9 of LuMg(100), with [05-1] along [010], in 123.9 Å² and 228 atoms; the film is strained by +0.9% and +0.9% in the plane and −0.2% along its normal", "values": {"work_of_separation_J_per_m2": 2.46, "shortest_distance_across_A": 2.27, "contact_potential_eV": 1.44}, "standard_errors": {}, "definitions": {"work_of_separation_J_per_m2": "The energy to part the interface into two relaxed slabs, with the film still strained.", "shortest_distance_across_A": "The shortest distance between an atom of the substrate and one of the film.", "contact_potential_eV": "The film's work function less the substrate's, on the bare faces that join."}, "search": ["the learned potential PET-MAD, with D3's dispersion, relaxed 32 placings of 2 pairs of endings, and has a work of separation of 2.90 J/m² for this one", "LuMg ends, before relaxing and in one cell of its face, in Lu, Mg at 1.9 Å", "TiC ends, before relaxing and in one cell of its face, in TiC, TiC at 2.2 Å"], "other_endings": ["in the same DFT with LuMg ending in Mg, Lu at 1.9 Å, which ranks 0.72 J/m² behind: contact potential +1.13 eV and work of separation 1.74 J/m²"], "bonding": "shortest distance across 2.27 Å (C–Lu, the film's atom first); contacts within 1.17 times their covalent radii and 0.7 Å of both atoms' shortest: C–Lu 7.3 per nm² at 2.27–2.35 Å, Ti–Lu 9.7 per nm² at 2.83–3.04 Å", "structure": {"cell_A": [[11.129, 0.0, 0.0], [0.0, 11.129, 0.0], [0.0, 0.0, 40.32]], "symbols": "Mg Lu Mg Lu Mg Lu Mg Lu Mg Lu Mg Lu Mg Lu Mg Lu Mg Lu Mg Lu Mg Lu Mg Lu Mg Lu Mg Lu Mg Lu Mg Lu Mg Lu Mg Lu Mg Lu Mg Lu Mg Lu Mg Lu Mg Lu Mg Lu Mg Lu Mg Lu Mg Lu Mg Lu Mg Lu Mg Lu Mg Lu Mg Lu Mg Lu Mg Lu Mg Lu Mg Lu Ti C Ti C Ti C Ti C Ti C Ti C Ti C Ti C Ti C Ti C Ti C Ti C Ti C Ti C Ti C Ti C Ti C Ti C Ti C Ti C Ti C Ti C Ti C Ti C Ti C Ti C Ti C Ti C Ti C Ti C Ti C Ti C Ti C Ti C Ti C Ti C Ti C Ti C Ti C Ti C Ti C Ti C Ti C Ti C Ti C Ti C Ti C Ti C Ti C Ti C Ti C Ti C Ti C Ti C Ti C Ti C Ti C Ti C Ti C Ti C Ti C Ti C Ti C Ti C Ti C Ti C Ti C Ti C Ti C Ti C Ti C Ti C Ti C Ti C Ti C Ti C Ti C Ti C", "substrate_atoms": 72, "positions_from_the_learned_potential_A": [[1.86, 1.85, 7.12], [0.0, 11.13, 9.02], [1.86, 1.85, 10.86], [0.0, 0.0, 12.68], [1.85, 1.85, 14.53], [11.12, 0.0, 16.37], [1.85, 1.85, 18.18], [10.79, 0.55, 20.11], [1.86, 5.56, 7.12], [0.0, 3.71, 9.02], [1.86, 5.56, 10.86], [0.0, 3.71, 12.68], [1.85, 5.56, 14.53], [11.13, 3.71, 16.37], [1.85, 5.66, 18.0], [0.56, 4.03, 20.11], [1.86, 9.27, 7.12], [0.0, 7.42, 9.02], [1.86, 9.27, 10.86], [0.0, 7.42, 12.68], [1.85, 9.27, 14.53], [11.06, 7.45, 16.32], [1.84, 9.17, 18.0], [0.14, 7.8, 20.11], [5.56, 1.85, 7.12], [3.71, 11.13, 9.02], [5.57, 1.85, 10.86], [3.71, 0.0, 12.68], [5.56, 1.85, 14.53], [3.7, 11.12, 16.38], [5.67, 1.85, 17.99], [3.15, 10.78, 20.11], [5.56, 5.56, 7.12], [3.71, 3.71, 9.02], [5.57, 5.56, 10.86], [3.71, 3.71, 12.68], [5.56, 5.56, 14.53], [3.71, 3.71, 16.38], [5.63, 5.45, 18.23], [4.04, 3.13, 20.11], [5.56, 9.27, 7.12], [3.71, 7.42, 9.02], [5.57, 9.27, 10.86], [3.71, 7.42, 12.68], [5.56, 9.27, 14.53], [3.77, 7.4, 16.33], [5.46, 9.21, 18.23], [3.56, 7.02, 20.1], [9.27, 1.85, 7.12], [7.42, 11.13, 9.02], [9.28, 1.85, 10.86], [7.42, 0.0, 12.68], [9.27, 1.85, 14.53], [7.39, 11.06, 16.32], [9.18, 1.86, 18.0], [7.03, 0.15, 20.11], [9.27, 5.56, 7.12], [7.42, 3.71, 9.02], [9.28, 5.56, 10.86], [7.42, 3.71, 12.68], [9.27, 5.56, 14.53], [7.45, 3.78, 16.32], [9.39, 5.62, 18.23], [7.8, 3.56, 20.11], [9.27, 9.27, 7.12], [7.42, 7.42, 9.02], [9.28, 9.27, 10.86], [7.42, 7.42, 12.68], [9.27, 9.27, 14.53], [7.42, 7.42, 16.4], [9.22, 9.38, 18.23], [7.41, 7.42, 20.11], [10.84, 1.41, 33.11], [0.14, 10.4, 33.2], [0.14, 10.4, 31.03], [10.84, 1.41, 31.04], [10.84, 1.41, 28.89], [0.14, 10.4, 28.9], [0.15, 10.41, 26.75], [10.84, 1.41, 26.73], [10.85, 1.41, 24.6], [0.14, 10.39, 24.57], [0.15, 10.34, 22.58], [10.83, 1.41, 22.3], [3.99, 2.27, 33.11], [4.42, 0.13, 33.2], [4.42, 0.13, 31.03], [3.99, 2.27, 31.04], [3.99, 2.27, 28.89], [4.42, 0.13, 28.9], [4.42, 0.14, 26.75], [3.99, 2.27, 26.73], [3.98, 2.28, 24.6], [4.43, 0.13, 24.57], [4.48, 0.14, 22.58], [3.99, 2.28, 22.31], [1.42, 3.98, 33.11], [1.85, 1.84, 33.2], [1.85, 1.84, 31.03], [1.42, 3.98, 31.04], [1.42, 3.98, 28.89], [1.85, 1.84, 28.9], [1.85, 1.84, 26.74], [1.42, 3.98, 26.73], [1.41, 3.97, 24.6], [1.85, 1.84, 24.53], [1.85, 1.84, 22.46], [1.41, 3.99, 22.3], [8.27, 3.12, 33.11], [8.7, 0.98, 33.2], [8.7, 0.98, 31.03], [8.27, 3.12, 31.04], [8.27, 3.12, 28.89], [8.7, 0.98, 28.9], [8.7, 0.99, 26.75], [8.27, 3.12, 26.74], [8.26, 3.13, 24.62], [8.71, 0.98, 24.57], [8.71, 0.99, 22.55], [8.25, 3.14, 22.38], [5.7, 4.84, 33.11], [6.13, 2.7, 33.2], [6.13, 2.7, 31.03], [5.7, 4.84, 31.04], [5.7, 4.84, 28.89], [6.13, 2.69, 28.9], [6.13, 2.69, 26.75], [5.7, 4.83, 26.73], [5.7, 4.83, 24.65], [6.12, 2.7, 24.57], [6.12, 2.69, 22.55], [5.7, 4.83, 22.24], [3.13, 6.55, 33.11], [3.56, 4.41, 33.2], [3.56, 4.41, 31.03], [3.13, 6.55, 31.04], [3.13, 6.55, 28.89], [3.56, 4.41, 28.9], [3.55, 4.41, 26.75], [3.13, 6.55, 26.74], [3.13, 6.57, 24.62], [3.56, 4.42, 24.57], [3.55, 4.47, 22.58], [3.15, 6.57, 22.38], [0.57, 8.26, 33.11], [0.99, 6.12, 33.2], [0.99, 6.12, 31.03], [0.57, 8.26, 31.04], [0.57, 8.26, 28.89], [0.99, 6.12, 28.9], [1.0, 6.12, 26.75], [0.57, 8.26, 26.74], [0.57, 8.25, 24.62], [0.99, 6.11, 24.57], [1.0, 6.11, 22.55], [0.55, 8.24, 22.38], [9.98, 5.69, 33.11], [10.41, 3.55, 33.2], [10.41, 3.55, 31.03], [9.98, 5.69, 31.04], [9.98, 5.69, 28.89], [10.41, 3.55, 28.9], [10.41, 3.54, 26.75], [9.98, 5.69, 26.73], [9.99, 5.7, 24.65], [10.4, 3.55, 24.57], [10.35, 3.55, 22.58], [9.99, 5.7, 22.24], [7.42, 7.4, 33.11], [7.84, 5.26, 33.2], [7.84, 5.26, 31.03], [7.41, 7.4, 31.04], [7.41, 7.4, 28.89], [7.84, 5.26, 28.9], [7.84, 5.26, 26.76], [7.41, 7.4, 26.75], [7.41, 7.41, 24.64], [7.84, 5.27, 24.59], [7.84, 5.29, 22.59], [7.41, 7.41, 22.4], [4.85, 9.12, 33.11], [5.28, 6.98, 33.2], [5.27, 6.98, 31.03], [4.85, 9.12, 31.04], [4.85, 9.12, 28.89], [5.28, 6.97, 28.9], [5.27, 6.98, 26.76], [4.84, 9.12, 26.73], [4.84, 9.12, 24.65], [5.28, 6.98, 24.59], [5.29, 6.98, 22.59], [4.84, 9.12, 22.24], [2.28, 10.83, 33.11], [2.71, 8.69, 33.2], [2.71, 8.69, 31.03], [2.28, 10.83, 31.04], [2.28, 10.83, 28.89], [2.71, 8.69, 28.9], [2.7, 8.69, 26.75], [2.28, 10.83, 26.73], [2.28, 10.84, 24.6], [2.71, 8.7, 24.57], [2.7, 8.7, 22.55], [2.29, 10.83, 22.3], [9.13, 9.97, 33.11], [9.56, 7.83, 33.2], [9.56, 7.83, 31.03], [9.13, 9.97, 31.04], [9.13, 9.97, 28.89], [9.56, 7.83, 28.9], [9.56, 7.84, 26.76], [9.13, 9.97, 26.73], [9.13, 9.98, 24.65], [9.55, 7.83, 24.59], [9.54, 7.83, 22.59], [9.12, 9.99, 22.24], [6.56, 0.56, 33.11], [6.99, 9.54, 33.2], [6.99, 9.54, 31.03], [6.56, 0.55, 31.04], [6.56, 0.56, 28.89], [6.99, 9.54, 28.9], [6.99, 9.55, 26.76], [6.56, 0.56, 26.74], [6.57, 0.56, 24.62], [6.99, 9.54, 24.59], [6.98, 9.53, 22.59], [6.58, 0.54, 22.38]], "relaxed_positions_A": [[1.86, 1.85, 7.12], [0.0, 11.13, 9.02], [1.86, 1.85, 10.86], [0.0, 0.0, 12.68], [1.85, 1.85, 14.53], [11.13, -0.03, 16.38], [1.85, 1.85, 18.17], [10.82, 0.59, 20.15], [1.86, 5.56, 7.12], [0.0, 3.71, 9.02], [1.86, 5.56, 10.86], [0.0, 3.71, 12.68], [1.85, 5.56, 14.53], [11.1, 3.7, 16.38], [1.85, 5.65, 18.03], [0.59, 4.01, 20.15], [1.86, 9.27, 7.12], [0.0, 7.42, 9.02], [1.86, 9.27, 10.86], [0.0, 7.42, 12.68], [1.85, 9.27, 14.53], [11.05, 7.42, 16.33], [1.85, 9.18, 18.03], [0.19, 7.77, 20.14], [5.56, 1.85, 7.12], [3.71, 11.13, 9.02], [5.57, 1.85, 10.86], [3.71, 0.0, 12.68], [5.56, 1.85, 14.53], [3.74, 11.13, 16.38], [5.66, 1.85, 18.03], [3.11, 10.82, 20.15], [5.56, 5.56, 7.12], [3.71, 3.71, 9.02], [5.57, 5.56, 10.86], [3.71, 3.71, 12.68], [5.56, 5.56, 14.53], [3.7, 3.74, 16.38], [5.59, 5.49, 18.25], [4.01, 3.11, 20.15], [5.56, 9.27, 7.12], [3.71, 7.42, 9.02], [5.57, 9.27, 10.86], [3.71, 7.42, 12.68], [5.56, 9.27, 14.53], [3.79, 7.42, 16.33], [5.49, 9.24, 18.25], [3.52, 7.06, 20.14], [9.27, 1.85, 7.12], [7.42, 11.13, 9.02], [9.28, 1.85, 10.86], [7.42, 0.0, 12.68], [9.27, 1.85, 14.53], [7.42, 11.05, 16.33], [9.18, 1.86, 18.03], [7.06, 0.18, 20.14], [9.27, 5.56, 7.12], [7.42, 3.71, 9.02], [9.28, 5.56, 10.86], [7.42, 3.71, 12.68], [9.27, 5.56, 14.53], [7.42, 3.79, 16.33], [9.35, 5.59, 18.25], [7.77, 3.52, 20.14], [9.27, 9.27, 7.12], [7.42, 7.42, 9.02], [9.28, 9.27, 10.86], [7.42, 7.42, 12.68], [9.27, 9.27, 14.53], [7.42, 7.42, 16.41], [9.24, 9.35, 18.25], [7.42, 7.42, 20.13], [10.84, 1.42, 33.13], [0.14, 10.4, 33.23], [0.14, 10.4, 31.05], [10.84, 1.41, 31.07], [10.84, 1.42, 28.91], [0.14, 10.4, 28.92], [0.14, 10.4, 26.78], [10.84, 1.42, 26.75], [10.85, 1.41, 24.64], [0.14, 10.4, 24.59], [0.15, 10.35, 22.59], [10.84, 1.42, 22.34], [3.99, 2.27, 33.13], [4.42, 0.13, 33.23], [4.42, 0.13, 31.05], [3.99, 2.27, 31.07], [3.99, 2.27, 28.91], [4.42, 0.13, 28.92], [4.42, 0.14, 26.78], [3.99, 2.27, 26.75], [3.98, 2.28, 24.64], [4.42, 0.13, 24.59], [4.47, 0.15, 22.59], [3.99, 2.27, 22.34], [1.42, 3.98, 33.13], [1.85, 1.84, 33.23], [1.85, 1.84, 31.05], [1.42, 3.98, 31.07], [1.42, 3.98, 28.91], [1.85, 1.84, 28.92], [1.85, 1.84, 26.77], [1.42, 3.98, 26.75], [1.41, 3.98, 24.64], [1.85, 1.84, 24.57], [1.85, 1.84, 22.49], [1.43, 3.98, 22.34], [8.27, 3.13, 33.13], [8.7, 0.99, 33.23], [8.7, 0.99, 31.05], [8.27, 3.13, 31.07], [8.27, 3.13, 28.91], [8.7, 0.99, 28.92], [8.7, 0.99, 26.77], [8.27, 3.13, 26.76], [8.26, 3.13, 24.64], [8.71, 0.98, 24.59], [8.72, 1.01, 22.55], [8.26, 3.15, 22.4], [5.7, 4.84, 33.13], [6.13, 2.7, 33.23], [6.13, 2.7, 31.05], [5.7, 4.84, 31.07], [5.7, 4.84, 28.91], [6.13, 2.7, 28.92], [6.13, 2.69, 26.77], [5.7, 4.84, 26.74], [5.71, 4.83, 24.67], [6.12, 2.7, 24.59], [6.11, 2.68, 22.55], [5.7, 4.82, 22.24], [3.13, 6.55, 33.13], [3.56, 4.41, 33.23], [3.56, 4.41, 31.05], [3.13, 6.55, 31.07], [3.13, 6.55, 28.91], [3.56, 4.41, 28.92], [3.56, 4.41, 26.78], [3.13, 6.55, 26.76], [3.14, 6.57, 24.64], [3.56, 4.42, 24.59], [3.55, 4.46, 22.59], [3.16, 6.57, 22.4], [0.57, 8.26, 33.13], [0.99, 6.12, 33.23], [0.99, 6.12, 31.05], [0.56, 8.26, 31.07], [0.57, 8.26, 28.91], [0.99, 6.12, 28.92], [1.0, 6.12, 26.77], [0.57, 8.26, 26.76], [0.56, 8.25, 24.64], [0.99, 6.12, 24.59], [1.01, 6.11, 22.54], [0.54, 8.25, 22.4], [9.98, 5.7, 33.13], [10.41, 3.56, 33.23], [10.41, 3.56, 31.05], [9.98, 5.7, 31.07], [9.98, 5.7, 28.91], [10.41, 3.55, 28.92], [10.41, 3.55, 26.78], [9.98, 5.69, 26.74], [9.99, 5.7, 24.67], [10.4, 3.56, 24.59], [10.36, 3.54, 22.59], [10.01, 5.7, 22.23], [7.41, 7.41, 33.13], [7.84, 5.27, 33.23], [7.84, 5.27, 31.05], [7.41, 7.41, 31.07], [7.41, 7.41, 28.91], [7.84, 5.27, 28.92], [7.84, 5.27, 26.78], [7.41, 7.41, 26.76], [7.41, 7.41, 24.66], [7.84, 5.27, 24.59], [7.85, 5.28, 22.57], [7.41, 7.41, 22.4], [4.85, 9.12, 33.13], [5.27, 6.98, 33.23], [5.27, 6.98, 31.05], [4.85, 9.12, 31.07], [4.85, 9.12, 28.91], [5.27, 6.98, 28.92], [5.27, 6.98, 26.78], [4.85, 9.12, 26.74], [4.84, 9.11, 24.67], [5.28, 6.98, 24.59], [5.29, 6.97, 22.57], [4.82, 9.12, 22.23], [2.28, 10.83, 33.13], [2.71, 8.69, 33.23], [2.71, 8.69, 31.05], [2.28, 10.83, 31.07], [2.28, 10.83, 28.91], [2.71, 8.69, 28.92], [2.7, 8.69, 26.77], [2.28, 10.83, 26.75], [2.29, 10.84, 24.64], [2.71, 8.7, 24.59], [2.69, 8.71, 22.55], [2.27, 10.84, 22.34], [9.13, 9.98, 33.13], [9.56, 7.84, 33.23], [9.55, 7.84, 31.05], [9.13, 9.98, 31.07], [9.13, 9.98, 28.91], [9.56, 7.83, 28.92], [9.56, 7.84, 26.78], [9.13, 9.98, 26.74], [9.12, 9.98, 24.67], [9.55, 7.84, 24.59], [9.54, 7.85, 22.57], [9.13, 10.0, 22.23], [6.56, 0.56, 33.13], [6.99, 9.55, 33.23], [6.99, 9.55, 31.05], [6.56, 0.56, 31.07], [6.56, 0.56, 28.91], [6.99, 9.55, 28.92], [6.99, 9.55, 26.78], [6.56, 0.56, 26.76], [6.57, 0.56, 24.64], [6.99, 9.54, 24.59], [6.97, 9.53, 22.57], [6.57, 0.54, 22.4]], "largest_force_eV_per_A": 0.03}, "notes_on_the_results": {"known_limit": "Where our DFT code holds a lanthanide's 4f shell in the core, it uses pslibrary's PAW files with an added f projector. That projector was set by agreement with VASP, so a repeat in VASP isn't wholly independent. Where a line on other endings gives only their values, their warnings weren't printed. Such an ending may have a field, charge in its bands, next to no gap or rearranged atoms, as about half of those in a test of junctions did. "}, "run_times": ["structure search with the learned potential PET-MAD and D3 (228 atoms): 248 s on 16 vCPUs (AMD EPYC).", "r²SCAN+rVV10 relaxation of a slab in our DFT code, 4 runs (72 to 228 atoms): 156 to 5,741 s each on 16 vCPUs (AMD EPYC).", "r²SCAN+rVV10 single point of a slab in our DFT code, 2 runs (228 atoms): 1,130 to 1,148 s each on 60 vCPUs (AMD EPYC).", "r²SCAN+rVV10 single point of a slab in our DFT code, 2 runs (72 atoms): 292 to 521 s each on 16 vCPUs (AMD EPYC, Intel Xeon).", "r²SCAN+rVV10 relaxation of a slab in our DFT code (156 atoms): 44 s on 16 vCPUs (AMD EPYC).", "r²SCAN+rVV10 single point of a slab in our DFT code (156 atoms): 65 s on 16 vCPUs (AMD EPYC)."]}